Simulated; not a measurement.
{"formula": "Cr14MoO24", "space_group": "P-1", "property": "altermagnetism and spin splitting", "method": {"name": "r²SCAN+U (U = 1 eV on Cr and 2.7 eV on Mo)", "program": "dft", "known_error": "Its classing of a given order agreed with a second analysis for all 137 antiferromagnets in our tests, so it is as sure as the calculated order and structure."}, "notes": ["The remaining notes are on the crystal's structure and ground state.", "In our tests on oxides, the gap in r²SCAN with a U missed measured ones by 0.5 eV on average, and was about as often too wide as too narrow.", "r²SCAN+U can choose the wrong magnetic order, or give one to a crystal that really has none."], "structure": {"cell": {"a": 5.026, "b": 5.385, "c": 16.586, "alpha": 83.91, "beta": 81.32, "gamma": 62.31}, "sites": [["Cr", "2i", 0.0626, 0.4601, 0.413], ["Cr", "2i", 0.064, 0.6742, 0.2104], ["Cr", "2i", 0.2083, 0.7779, 0.8295], ["Cr", "2i", 0.3189, 0.699, 0.6618], ["Cr", "2i", 0.3079, 0.9207, 0.4622], ["Cr", "2i", 0.4022, 0.0911, 0.0901], ["Cr", "2i", 0.4357, 0.8402, 0.2888], ["Mo", "1a", 0, 0, 0], ["O", "2i", 0.0148, 0.7114, 0.9382], ["O", "2i", 0.0408, 0.7375, 0.4859], ["O", "2i", 0.1068, 0.118, 0.3616], ["O", "2i", 0.1554, 0.1125, 0.8916], ["O", "2i", 0.214, 0.4988, 0.7629], ["O", "2i", 0.2322, 0.9535, 0.1886], ["O", "2i", 0.2557, 0.5695, 0.3123], ["O", "2i", 0.2911, 0.9846, 0.7324], ["O", "2i", 0.3644, 0.3576, 0.61], ["O", "2i", 0.3851, 0.3879, 0.1474], ["O", "2i", 0.4095, 0.8088, 0.0169], ["O", "2i", 0.4883, 0.191, 0.4378]], "relaxed_in": "r²SCAN+U (U = 1 eV on Cr and 2.7 eV on Mo)", "starting_structure": "a calculated one from the Materials Project"}, "values": {"is_altermagnet": false, "largest_spin_moment_within_a_sphere_μB": 2.42}, "ground_state": {"method": "r²SCAN+U", "program": "dft", "energy_above_hull_meV_per_atom": 63, "magnetic_order": "antiferromagnetic"}, "notes_on_the_results": {"notes": ["In the calculated order, spins are opposed in all of the Cr1–Cr5 pairs at 2.66 Å and in all of the Cr4–Cr7 pairs at 2.66 Å. An element's sites are numbered as they come in the structure. The real crystal's pattern can be another.", "It isn't an altermagnet, since an inversion takes one spin's atoms to the other's, which makes the two spins' bands the same at every k-point. None of the orders that were searched is one.", "The remaining notes are on the crystal's structure and ground state.", "Against the structure on which the magnetic orders were first compared, the lowest one's relaxation shifts atoms by up to 0.06 Å."]}}